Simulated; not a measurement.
{"property": "the formation energy and dipole of a step, from a vicinal face", "crystal": "bcc W", "terrace": "(100)", "step": "the step along [010]", "vicinal_face": "(701)", "PBEsol_sizes_ang": {"terraces' width": 11.05, "step's period": 3.16, "step's height": 1.58}, "series": ["The step along [010] on W(100), by the terraces' width", "The step along [010] between (100) terraces, on the (701) faces of bcc crystals, by the crystal"], "method": "Plane-wave PAW DFT in VASP 6.6.1, in r²SCAN+rVV10, PBEsol, RPBE and LDA, with the dataset W_sv (made for PBE), a cutoff of 400 eV and 0.3 eV of first-order Methfessel–Paxton smearing, from which the energies are extrapolated to none. In rVV10, b is 11.95. PBEsol relaxed the atoms, keeping their symmetry, until no force passed 0.010 eV/Å, with rough real-space projectors and 24 k-points in the whole zone. Each method's energy is a single point on that structure, stretched to the method's own bulk lattice, on 115 k-points in PBEsol and as dense a mesh in the others. Each slab's energy includes a small correction for the truncation of its Ewald sum. The runs have no spin. There is no spin–orbit, zero-point or thermal term. No reconstruction was tried, though some real faces and edges have one.", "definitions": "A vicinal face is a regular staircase of terraces and steps, each one layer high. The step's energy is the face's energy less that of its terraces, for each period or length of step, so it includes the steps' interaction at this spacing. The terraces' part is read from a straight line through the energies of relaxed flat slabs of 5 to 16 layers, whose single points have 1250 k-points, at as many W atoms for the area projected on the terrace. That fit, and the mean that gives the terrace's work function, weight the thicker slabs more. The dipole is the fall in the work function from the flat terrace's, times the face's area for each period of step and the vacuum's permittivity, and is positive with its positive end outward. Each slab was cut from the bulk crystal with a centre of inversion, so that its two faces are alike, and no atom is held. Lengths are in Å, and atoms are listed from the outermost in. Neighbours are those within 3.28 Å as cut. An atom's move and the mean change in its distances to them are from the slab as cut. Its d centre is the mean energy of its filled d states, relative to the Fermi level.", "known_errors": "This method missed our check against 13 measured step energies, some of which are free energies at high temperature. r²SCAN+rVV10's median error was 17% (PBEsol 11%, LDA 14%, RPBE 41%), within our mark of 20%, but only 61% of clearly different pairs came in the right order, where we asked for 80%. Its eight values on Cu, Ag, Pt and Pb were all within 20%, and two on TiN(100) within 31%. On Nb(110) it was five times the measured value, whose surface probably held oxygen. Its dipoles were 28% under the measured one on Cu(111), and 76% under on Pt(111). In PBEsol tests, steps' energies on Cu(111), Cu(100), Ru(0001), Mo(110) and Ir(111) stayed within ±1.5% in slabs 16 to 24 Å thick. Al's were up to 17% higher at 18 Å than at 24 Å with a denser k-mesh and wider smearing, and their dipoles were up to 3.5 times as large, or of the other sign. From 24 to 36 Å, four of Al's then stayed within ±3%, though their dipoles still moved by 10 to 28%. One on Ir(110) varied by ±9% from 18 to 30 Å, one on Pb(100) by ±10% from 18 to 24 Å, and one on Pb(111) by ±13% from 18 to 36 Å. On wide terraces of Cu and Ag, a k-mesh 1.7 times as dense each way moved them by 1 to 3%. Relaxing in each method moved those on Cu, Ru, Mo and TiN(100) by at most 0.5%. None of 13 steps found a lower structure when shaken in a cell twice as long.", "step_energy_meV_per_period": {"r²SCAN+rVV10": -112, "PBEsol": -51, "RPBE": -93, "LDA": -36}, "step_energy_meV_per_ang": {"r²SCAN+rVV10": -35.2, "PBEsol": -16.3, "RPBE": -29.1, "LDA": -11.5}, "agreement": "The methods agree on its sign, and their range is 103% of their mean.", "changes_in_PBEsol's_energy_per_period_in_numerical_checks": {"a slab about 13 Å thick in place of 18": "-24 meV (46%)", "a k-mesh about 1.25 times as coarse each way": "+0 meV (1%)", "the two flat slabs of the nearest thicknesses in place of the line through all": "+8 meV (16%)"}, "trial_with_spin": "In r²SCAN+rVV10, on the relaxation's k-mesh and begun with 1 μB on each transition-metal atom, the thinner slab kept no moment over 0.05 μB.", "vicinal_face's_surface_energy_J_per_m2": {"r²SCAN+rVV10": 4.65, "PBEsol": 4.3, "RPBE": 3.762, "LDA": 4.359}, "vicinal_face's_work_function_eV": {"r²SCAN+rVV10": 4.18, "PBEsol": 4.19, "RPBE": 3.93, "LDA": 4.39}, "step_dipole_debye_per_period": {"r²SCAN+rVV10": 0.031, "PBEsol": 0.029, "RPBE": 0.021, "LDA": 0.026}, "change_in_PBEsol's_dipole_on_the_thinner_slab": "+0.016 debye (54%)", "in_PBEsol": {"missing_neighbours_per_period_beyond_the_terraces'": 1.0, "estimate_from_the_terrace's_energy_and_square_roots_of_neighbour_counts_meV_per_period": 488, "fall_in_the_step's_energy_by_relaxation_meV_per_period": 65, "slab": {"face": "(701)", "atoms": {"W": 40}, "thickness_in_the_terrace's_layers": 11.4, "cell_ang": [[3.156, 0.0, 0.0], [1.578, 11.16, 0.0], [0.0, 0.0, 29.4]], "upper_face's_atoms_that_lack_neighbours": ["W at 1.58 5.16 23.21; 8 neighbours; moved by +0.00 +0.03 -0.20; bonds -3.2%; d centre -2.18 eV", "W at 1.58 2.06 22.79; 9 neighbours; moved by +0.00 +0.05 -0.17; bonds -2.2%; d centre -2.04 eV", "W at 3.16 10.06 22.36; 9 neighbours; moved by +0.00 +0.01 -0.16; bonds -2.0%; d centre -2.08 eV", "W at 3.16 6.87 22.08; 11 neighbours; moved by +0.00 -0.05 +0.02; bonds -0.9%; d centre -2.54 eV", "W at 3.16 3.78 21.62; 13 neighbours; moved by +0.00 -0.02 +0.00; bonds -1.1%; d centre -3.08 eV", "W at 3.16 0.66 21.20; 13 neighbours; moved by +0.00 -0.01 +0.03; bonds -0.7%; d centre -2.96 eV", "W at 1.58 8.70 20.77; 13 neighbours; moved by +0.00 +0.00 +0.04; bonds -0.3%; d centre -2.94 eV"]}}, "terrace's_surface_energy_J_per_m2": {"r²SCAN+rVV10": 4.748, "PBEsol": 4.368, "RPBE": 3.842, "LDA": 4.42}, "terrace's_work_function_eV": {"r²SCAN+rVV10": 4.21, "PBEsol": 4.22, "RPBE": 3.95, "LDA": 4.42}, "bulk_lattices_ang": {"r²SCAN+rVV10": {"a": 3.168}, "PBEsol": {"a": 3.156}, "RPBE": {"a": 3.198}, "LDA": {"a": 3.142}}, "doubts": ["Some of these results are doubtful; see the notes after them."], "notes_on_the_results": {"doubts": ["A numerical check moves PBEsol's -51 meV by 24 meV, so the values may be off by about as much.", "The thinner slab moves PBEsol's dipole of 0.029 debye by 0.016, so the dipoles are only rough.", "The energy is negative in r²SCAN+rVV10, PBEsol, RPBE and LDA, by which the unreconstructed terrace may be unstable against forming steps."]}, "run_times": ["r²SCAN+rVV10 fit of a bulk lattice, in VASP (1 atoms): 93 s on 16 vCPUs (AMD EPYC).", "PBEsol fit of a bulk lattice, in VASP (1 atoms): 35 s on 16 vCPUs (AMD EPYC).", "RPBE fit of a bulk lattice, in VASP (1 atoms): 32 s on 16 vCPUs (AMD EPYC).", "LDA fit of a bulk lattice, in VASP (1 atoms): 31 s on 16 vCPUs (AMD EPYC).", "PBEsol relaxation of a slab, in VASP (40 atoms): 772 s on 32 vCPUs (Intel Xeon).", "r²SCAN+rVV10 single point of a slab, in VASP (40 atoms): 2,484 s on 32 vCPUs (AMD EPYC).", "PBEsol relaxation of a slab, in VASP, 13 runs (5 to 29 atoms): 97 to 1,863 s each on 16 vCPUs (AMD EPYC, Intel Xeon).", "r²SCAN+rVV10 single point of a slab, in VASP, 13 runs (5 to 29 atoms): 330 to 2,533 s each on 16 vCPUs (AMD EPYC).", "PBEsol single point of a slab, in VASP, 2 runs (40 atoms): 1,152 to 1,439 s each on 32 vCPUs (AMD EPYC).", "PBEsol single point of a slab, in VASP, 14 runs (5 to 29 atoms): 114 to 1,319 s each on 16 vCPUs (AMD EPYC, Intel Xeon).", "RPBE single point of a slab, in VASP (40 atoms): 1,111 s on 32 vCPUs (AMD EPYC).", "RPBE single point of a slab, in VASP, 13 runs (5 to 16 atoms): 90 to 1,036 s each on 16 vCPUs (AMD EPYC, Intel Xeon).", "LDA single point of a slab, in VASP (40 atoms): 1,148 s on 32 vCPUs (AMD EPYC).", "LDA single point of a slab, in VASP, 14 runs (5 to 16 atoms): 77 to 1,094 s each on 16 vCPUs (AMD EPYC, Intel Xeon)."]}